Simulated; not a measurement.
{"formula": "LaV3O9", "space_group": "P2_1/m", "property": "point defect", "of": {"defect": "Si on V's site", "site": ["V", "2e", 0.7358, 0.25, 0.3487]}, "method": {"name": "r²SCAN supercell at one k-point, searched from several starting structures in PBEsol, relaxed in VASP, given its energies by single points in our DFT code, corrected for its size, and set against HSE06's band edges", "program": "VASP 6.6.1 for the supercells' structures, with our DFT code for their energies, our DFT code for the band edges and the permittivity, and pydefect 0.10.1 for the correction", "known_error": "Twenty-four acceptors' levels were 0.26 eV from measured ones on average, and mostly too deep; formation energies were 0.5 eV off for Schottky and Frenkel pairs, nearly all in halides, and a like calculation of neutral oxygen vacancies was 0.8 eV off. All those tests but the oxygen vacancies' had VASP's energies for the supercells, and not our DFT code's. The cells weren't relaxed again in our DFT code, which would usually change the energies only slightly. A capture's relaxation and emission peak are more sensitive to that."}, "notes": ["The remaining notes are on the crystal's structure and ground state.", "In our tests on thirteen oxides of pentavalent V, the gap in r²SCAN was from 13% narrower than the measured one to 30% wider, and more often wider."], "caution": "Some of these results are doubtful; see the notes after them.", "structure": {"cell": {"a": 4.974, "b": 9.489, "c": 7.44, "beta": 100.25}, "sites": [["La", "2e", 0.0784, 0.25, 0.0009], ["V", "2e", 0.7358, 0.25, 0.3487], ["V", "4f", 0.4441, 0.5725, 0.3011], ["O", "2e", 0.0654, 0.25, 0.3532], ["O", "2e", 0.6141, 0.25, 0.125], ["O", "2e", 0.7165, 0.25, 0.723], ["O", "4f", 0.2227, 0.0089, 0.1442], ["O", "4f", 0.2817, 0.1096, 0.7815], ["O", "4f", 0.3883, 0.5926, 0.5598]], "relaxed_in": "r²SCAN", "starting_structure": "a calculated one from the Materials Project"}, "values": {"host_band_gap_eV": 4.2, "stable_charges": [1, 0, -1], "transition_levels": [{"charges": "+1/0", "above_valence_band_eV": 1.12, "below_conduction_band_eV": 3.08}, {"charges": "0/-1", "above_valence_band_eV": 1.4, "below_conduction_band_eV": 2.8}], "formation_energy_with_fermi_level_at_valence_band_top_eV": {"+2": 1.56, "+1": null, "0": 2.56, "-1": 3.96}, "formation_energy_with_fermi_level_in_mid_gap_eV": 1.86, "growth_for_these_energies": {"favours_the_defect": "most", "chemical_potentials_from_elements_at_0_K_eV": {"Si": -6.86, "V": -5.92}, "in_equilibrium_with": ["the phases into which the crystal would decompose, in its place", "O₂ gas at 1000 K and 1 bar", "solid LaVO₄ from the Materials Project", "solid SiO₂ from the Materials Project"]}, "unpaired_electrons": {"+1": null, "0": 1, "-1": 0}, "capture_of_a_carrier": {"charge_before": 0, "captures": "electron", "zero_phonon_line_eV": 2.8, "relaxation_energy_eV": 1.13, "mean_phonon_energy_meV": 72, "huang_rhys_factor": 15.6, "classical_barrier_to_nonradiative_capture_eV": 0.62, "emission_peak_if_radiative_eV": 1.67, "emission_width_at_300_K_eV": 0.72}}, "ground_state": {"method": "r²SCAN", "program": "our DFT code", "energy_above_hull_meV_per_atom": 14, "magnetic_order": "none"}, "notes_on_the_results": {"notes": ["Charges from +3 to −1 were calculated, in a supercell of 78 atoms whose images lie 9.5 Å apart. There, at one mean-value k-point, away from Γ, VASP relaxed 15 defect structures with PBEsol, and then, with r²SCAN, the best at each charge that the defect held. A relaxation stops, often at its first step in the second functional, once it is predicted to gain under 4 meV more in the first or 8 meV in the second, and that gain is counted. One that runs out of steps may have up to 50 meV left. The size correction (after Kumagai and Oba) uses a static permittivity of 10 to 20 by axis. Of two sites it is on the one that is lowest at a charge of −1, by 0.47 eV in PBEsol. Its other charges were started only there, and on another site its levels may differ.", "Aligned by the mean electrostatic potential, HSE06's valence-band top lies 0.69 eV below r²SCAN's, and its conduction-band bottom 0.62 eV above r²SCAN's, whose gap is 2.89 eV with the supercell's settings. Unless it is said below, a deep level stays put while those edges move, so its depth changes by that edge's shift.", "The formation energies and levels are from single points in our DFT code with r²SCAN, at the same k-point, on the structures that VASP relaxed: the perfect cell's and the defect's at charges of +3, +2, +1, 0 and −1. The elements' energies are our DFT code's too, as the chemical potentials are. The structures, the spins, the orbitals that decide which states count and the relaxation that follows a capture are VASP's. So are r²SCAN's own gap and band edges above, and the energy by which the perfect crystal traps a carrier, which therefore compares only roughly with the energies here.", "At a charge of −1, it has 4 O at 1.60 to 1.69 Å, where V had 4 O at 1.63 to 1.80 Å. At a charge of 0, with one unpaired electron and 70% of the atoms' spin on one O, it has 4 O at 1.60 to 1.67 Å, where V had 4 O at 1.63 to 1.80 Å. At a charge of +1, it has 5 O at 1.64 to 1.76 Å, where V had 4 O at 1.63 to 1.80 Å, and lies 0.7 Å off the site, and one O atom has moved 1.1 Å off its site.", "These energies put the crystal 15 meV per atom above its competing phases of other formulas, which is within the functional's error, so it is taken as level with them, which narrows the chemical potentials' range or fixes them.", "At a charge of 0 the defect can capture an electron from the conduction-band bottom, which frees 2.80 eV. The atoms then move, by 2.6 amu^½ Å in mass-weighted distance, and give 1.13 eV to phonons, so the emission peaks at 1.67 eV. Of that relaxation, 0.30 eV is the correction for the cell's size, mostly for the ions' polarisation beyond it. The motion and its forces are only those within the cell. By the forces that set off that motion, the phonons' mean energy is 72 meV, and so the Huang–Rhys factor is 16. That makes the band 0.67 eV wide at half its height in the cold, and 0.72 eV at 300 K. The two states' parabolas cross 0.62 eV up, which is the classical barrier to capture without light. Any error in HSE06's gap passes into these energies. Stiff modes rule the phonons' mean energy, so the Huang–Rhys factor is a lower bound. The electron is taken from its band's edge, though by this method it first traps itself in this crystal, by 0.50 eV, which would lower the zero-phonon line by as much. In our tests in GaN, this method's emission peaks were 0.15 to 0.9 eV too low.", "O₂ is taken as no richer than at 1000 K and 1 bar, and all else is at 0 K. With the Fermi level less than 0.24 eV below the conduction-band bottom its energy is below zero, so it would form until it had pushed the Fermi level back.", "At a charge of +2, where it isn't stable, the last carriers may be the band's own, which only so small a cell holds near the defect. This Si has no valence electron left to give once the defect's charge is −1, so at +1 the further holes are on the host's atoms, some of which may have formed a new bond. Only the nearest neighbours are listed, so longer bonds may be left out. In such a compound of V, HSE06's gap may be too wide as well as too narrow, and the levels' depths err with it. The edges' error also passes into the formation energies of charged states, and of those with a shallow or localised carrier.", "With two or more holes, this defect may have a lower structure than the search found, since two O atoms can then bond, and not every pair was tried. So the values that this is likeliest to change aren't given, and the others are for the structures that were found."]}, "run_times": {"this_property": ["Our DFT code, r²SCAN single point, 7 runs: from 10 s (26 atoms, 24 k-points) to 2.5 min (78 atoms, 1 k-point, spin-polarised, charged cell) on 4 vCPUs, summing to 9.4 min.", "Our DFT code, HSE06 single point with band energies (26 atoms, 24 k-points, bands at 3 k-points): 2.2 min on 16 vCPUs (AMD EPYC).", "Our DFT code, r²SCAN single point with band energies (26 atoms, 63 k-points, bands at 4 k-points): 9 s on 16 vCPUs (AMD EPYC).", "Our DFT code, r²SCAN DFPT Γ-point phonons, permittivity and Born charges with their ground state (26 atoms, 48 k-points, further k-points of its own for the field's response): 98 s on 16 vCPUs (AMD EPYC).", "pydefect, finite-size charge corrections, 18 runs: 1 to 4 s each on 4 vCPUs (AMD EPYC), summing to 48 s.", "Its runs, timed or not, include those on the perfect crystal, and any on an element, but not those behind its hull of competing phases."]}}